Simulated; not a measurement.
{"formula": "Nb10Sn3Ge3", "space_group": "Fmm2", "property": "Mössbauer parameters", "of": {"nucleus": "119Sn"}, "method": {"name": "r²SCAN", "program": "dft", "known_error": "In our tests its isomer shifts missed 27 measured ones by 0.12 mm/s on average, and its splittings were typically a quarter off, and too large for tin(II)."}, "notes": ["The parameters are for atoms at rest. Velocities are for the γ ray of 23.87 keV. The splitting has the sign of eQVzz, for the excited level's tabulated quadrupole moment Q of −132 mb (Stone, IAEA, INDC(NDS)-0833, 2021). A site's number counts its element's sites in the structure's order.", "The isomer shift is against CaSnO₃ or SnO₂, from the density at the nucleus by a straight line that is fitted to the measured shifts of 27 sites. How well it ranks similar crystals hasn't been tested.", "Spin–orbit coupling is left out, which can move the gradients at and beside Sn. In our tests it moved some heavy elements' by next to nothing, and Bi's in Bi₂Se₃ by over half."], "structure": {"cell": {"a": 5.177, "b": 14.948, "c": 14.825}, "sites": [["Nb", "8c", 0, 0.1031, 0], ["Nb", "8c", 0, 0.1022, 0.3596], ["Nb", "8c", 0, 0.1704, 0.7885], ["Nb", "8c", 0, 0.1767, 0.5749], ["Nb", "8d", 0.2483, 0, 0.6891], ["Sn", "4a", 0, 0, 0.5175], ["Sn", "8c", 0, 0.1692, 0.1813], ["Ge", "4a", 0, 0, 0.8511], ["Ge", "8b", 0.25, 0.25, 0.4303]], "relaxed_in": "r²SCAN", "starting_structure": "a calculated one from the Materials Project"}, "values": {"sites": {"Sn1": {"isomer_shift_mm_per_s": 1.57, "quadrupole_splitting_mm_per_s": -0.95, "Vzz_1e21_V_per_m2": 11.4, "asymmetry": 0.03, "Vzz_axis": "along a"}, "Sn2": {"isomer_shift_mm_per_s": 1.54, "quadrupole_splitting_mm_per_s": -0.9, "Vzz_1e21_V_per_m2": 10.6, "asymmetry": 0.37, "Vzz_axis": "along a"}}, "mean_isomer_shift_mm_per_s": 1.55}, "ground_state": {"method": "r²SCAN", "program": "dft", "energy_above_hull_meV_per_atom": 11, "magnetic_order": "none"}, "notes_on_the_results": {"notes": ["By Löwdin's projections, Sn1's valence shell holds 1.20 s and 2.98 p electrons, of which the p orbital along the axis of Vzz holds 0.95 electrons, and the two across it 1.01 each on average; Sn2's valence shell holds 1.21 s and 2.97 p electrons, of which the p orbital along the axis of Vzz holds 0.94 electrons, and the two across it 1.01 each on average. These counts move charge from anions to cations, so they compare only between sites with like neighbours, and to about 0.03 electron. In our tests an imbalance of under 0.2 electron followed the gradient poorly. In a few test crystals an s electron was worth about +3.6 mm/s of shift, and a p electron −0.4."]}, "run_times": {"this_property": ["r²SCAN single point with electric field gradients, 2 runs (16 atoms): 28 s (320 k-points) and 48 s (648 k-points) on 16 vCPUs (AMD EPYC).", "r²SCAN single point (16 atoms, 320 k-points): 35 s on 16 vCPUs (AMD EPYC).", "Together these used 30 vCPU-minutes."]}}